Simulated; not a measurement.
{"formula": "Mg6ZnAl2", "space_group": "P-62m", "property": "plasma frequency and Fermi velocity", "method": {"name": "r²SCAN", "program": "The DFT code and BoltzTraP2 26.3.1", "known_error": "In our tests on 28 metals, its plasma frequencies missed the measured ones by 13% in the median and were mostly too high, most of all in the magnets Fe and FeSn, at 1.7 and 2.6 times the measured."}, "notes": ["BoltzTraP2 interpolated the bands from 1624 irreducible k-points. The sums over the Fermi surface are at 300 K, without spin–orbit coupling. The plasma frequency is Drude's, unscreened. All electrons are taken to have one mean free path λ, which isn't calculated. Correlations that make electrons heavier are left out."], "values": {"plasma_frequency_eV": 6.6, "rms_fermi_velocity_1e5_m_per_s": 8.81, "resistivity_times_mean_free_path_1e-16_ohm_m2": 10.6, "lowest_plasma_frequency_eV": 5.97, "highest_plasma_frequency_eV": 7.72, "resistivity_times_mean_free_path_along_best_axis_1e-16_ohm_m2": 8.3, "resistivity_times_mean_free_path_along_worst_axis_1e-16_ohm_m2": 12.3}, "structure": {"cell": {"a": 8.016, "c": 3.216}, "sites": [["Mg", "3f", 0.3741, 0, 0], ["Mg", "3g", 0.7202, 0, 0.5], ["Zn", "1a", 0, 0, 0], ["Al", "2d", "1/3", "2/3", 0.5]], "relaxed_in": "r²SCAN", "starting_structure": "a calculated one from the Alexandria database"}, "ground_state": {"method": "r²SCAN", "program": "dft", "energy_above_hull_meV_per_atom": 23, "magnetic_order": "none"}, "notes_on_the_results": {"notes": ["The plasma frequency is 5.97 eV in the ab plane and 7.72 along c, with a root mean square of 6.60. On their own k-mesh, these sums have 0.43 states per eV and atom at the Fermi level.", "The resistivity times λ is 12.3 × 10⁻¹⁶ Ω m² in the ab plane and 8.30 along c, with a harmonic mean of 10.6."]}, "run_times": {"this_property": ["r²SCAN single point with band energies, 2 runs (9 atoms, 300 k-points): 17 s (bands at 56 k-points) and 20 s (bands at 110 k-points) on 4 vCPUs (AMD EPYC).", "r²SCAN single point with band energies, 7 runs (9 atoms, 300 k-points): from 10 s (bands at 285 k-points) to 34 s (bands at 1,624 k-points) on 16 vCPUs (AMD EPYC), summing to 2.0 min.", "BoltzTraP2, band interpolation and Boltzmann transport, 5 runs (9 atoms, 7 bands): from 10 s (56 irreducible k-points) to 27 s (1,624 irreducible k-points) on 4 vCPUs (AMD EPYC), summing to 70 s.", "Together these used 39 vCPU-minutes."]}}